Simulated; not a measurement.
{"material": "amorphous Si₀.₇Ta₀.₃O₁.₈₄N₀.₂ on 4H-SiC", "family": "amorphous insulators on GaN and silicon carbide", "design": {"channel": "4H-SiC", "host": "Si", "guest": "Ta", "share": 0.3, "nitrogen": 0.1}, "what": "band alignment of amorphous Si₀.₇Ta₀.₃O₁.₈₄N₀.₂ on 4H-SiC(0001)", "method": "The line-up is the mean of 10 stacks in r²SCAN, and the insulator's edges are the median of 6 vibrating cells in dielectric-dependent PBE0. All were quenched with the learned potential PET-MAD. The channel's edges are HSE06's, with spin–orbit coupling. The code is our DFT code, but for the channel's lattice and spin–orbit shift and the permittivity, which are VASP's. The interfaces are abrupt, with no interlayer. A stack has a gap if r²SCAN gives it over 0.3 eV at its one k-point. The others are averaged in, and the barriers are unsound if they are the majority. The optical permittivity is from r²SCAN in VASP.", "check_against_measurements": {"summary": "Barriers for holes were compared with 18 photoemission values from three groups, mostly of simple oxides on GaN. A change of insulator within one group's values was 0.63 eV off, against 1.03 eV for predicting no change, but among the metal oxides alone it was hardly better than predicting no change. Barriers for electrons failed the same check (1.6 eV off, no better than no change), and oxynitrides, the interface's own dipole and the other properties are unchecked.", "properties": {"barrier for holes": {"bar": "missed, with an error in a change of 0.63 eV, where 0.5 was allowed and predicting no change gives 1.03", "least_change_taken_as_resolved": "0.65 eV"}}, "failed": {"barrier for electrons": "an error in a change of 1.63 eV, against a bar of 0.50 and 1.60 for predicting no change"}}, "known_limit": "Against 12 measured cases on GaN and SiC, ten of this method's conduction edges were within about 0.8 eV, as often high as low. MgO's was about 3 eV too low, and that of an oxide of Al and Ti 1.5 eV too high. So a change in the barrier for electrons between insulators was no better than predicting none.", "caveats": ["By our own rule, a cell is partly crystallised if its cations' strongest Bragg peak is over half a perfect crystal's. Glassy ones have 0.15 to 0.4 of it, and some lie between.", "The hybrid's gaps of these glasses can miss those of real films by about 2 eV either way. Silica's is 9.9 eV against a measured 8.9 (Afanas'ev and Stesmans, 2000), and MgO's barriers on GaN are 2.3 eV for holes and 0.1 for electrons, against a measured 1.2 and 2.8 (Supardan and colleagues, 2019)."], "against_photoemission": "This very pair wasn't compared. In the check's SiO₂ on 4H-SiC, the insulator's conduction edge over the channel's valence edge is 0.13 eV above one group's measured value, and the barrier for holes is 0.88 eV above one group's measured value. Nitrogen moves the valence edge, and this design may miss by another amount.", "percent_of_stacks_with_a_gap": 90.0, "channel_gap_ev": 3.137, "values": {"electron_barrier_ev": 1.713, "hole_barrier_ev": 1.717, "insulator_gap_ev": 6.568, "density_g_cm3": 3.899, "optical_permittivity": 2.778}, "standard_errors_of_sampling": {"electron_barrier_ev": 0.167, "hole_barrier_ev": 0.189, "insulator_gap_ev": 0.166, "density_g_cm3": 0.092, "optical_permittivity": 0.07}, "partly_crystallised_but_counted_with_the_rest": {"stacks": "0 of 10", "cells_of_the_glass": "0 of 6"}, "definitions": "The barrier for holes is the channel's valence edge less the insulator's, and that for electrons is the insulator's conduction edge less the channel's. By our own rule, the glass's valence edge passes over one filled level for every 20 anions, which in oxides usually puts it 0.2 to 0.7 eV under the highest, and with nitrogen can put it further. Its conduction edge passes over up to as many empty levels that are spread over fewer than ten atoms.", "run_times": ["r²SCAN and HSE06 on the channel's crystal in our DFT code (8 atoms): 8 s on 16 vCPUs (Intel Xeon).", "melt, quench and vibrations of the glass with PET-MAD, 6 runs (110 atoms): 2,217 to 2,674 s each on 4 vCPUs (AMD EPYC).", "r²SCAN relaxation of the glass in our DFT code, 6 runs (110 atoms): 264 to 508 s each on 16 vCPUs (AMD EPYC, Intel Xeon).", "levels of the glass in our DFT code, once with HSE06 and twice with dielectric-dependent PBE0, 6 runs (110 atoms): 208 to 388 s each on 16 vCPUs (AMD EPYC, Intel Xeon).", "melt and quench of the insulator on the channel with PET-MAD, 10 runs (283 atoms): 765 to 2,012 s each on 16 vCPUs (AMD EPYC, Intel Xeon).", "r²SCAN relaxation of the stack in our DFT code, 10 runs (379 atoms): 174 to 486 s each on 16 vCPUs (AMD EPYC, Intel Xeon)."]}